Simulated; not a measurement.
{"formula": "Mg6ZrO8", "space_group": "Fm-3m", "property": "point defect", "of": {"defect": "interstitial Mg"}, "method": {"name": "HSE06 supercell at one k-point, with the atoms held where r²SCAN left them after a search in PBEsol, and corrected for its size", "program": "VASP 6.6.1, with our DFT code for the band gap and the permittivities, and pydefect 0.10.1 for the correction"}, "notes": ["Charges from +2 to 0 were calculated, in a supercell of 90 atoms whose images lie 10.5 Å apart. There, at one mean-value k-point, away from Γ, VASP relaxed six defect structures with PBEsol, and then, with r²SCAN, the best at each charge that the defect held. A relaxation stops, often at its first step in the second functional, once it is predicted to gain under 4 meV more in the first or 8 meV in the second, and that gain is counted. One that runs out of steps may have up to 50 meV left. The size correction (after Kumagai and Oba) uses a static permittivity of 12.2.", "Only its likeliest places were calculated, so a lower one may have been missed. Only the nearest neighbours are listed, so longer bonds may be left out.", "The remaining notes are on the crystal's structure and ground state.", "The gap in r²SCAN is typically 20 to 30% too narrow, by our tests."], "caution": "Some of these results are doubtful; see the notes after them.", "structure": {"cell": {"a": 8.577}, "sites": [["Mg", "24d", 0, 0.25, 0.25], ["Zr", "4a", 0, 0, 0], ["O", "8c", 0.25, 0.25, 0.25], ["O", "24e", 0.2404, 0, 0]], "relaxed_in": "r²SCAN", "starting_structure": "a guess, made by putting other elements into a structure that a learned potential had relaxed, and scaling its cell"}, "values": {"host_band_gap_eV": 6.21, "stable_charges": null, "transition_levels": [{"charges": "+2/+1", "above_valence_band_eV": null, "below_conduction_band_eV": null}, {"charges": "+1/0", "above_valence_band_eV": null, "below_conduction_band_eV": null}]}, "ground_state": {"method": "r²SCAN", "program": "our DFT code", "energy_above_hull_meV_per_atom": 139, "magnetic_order": "none"}, "notes_on_the_results": {"notes": ["The perfect crystal gains by a distortion that a defect or a carrier set off in another calculation, so it is probably unstable at 0 K, and these numbers are for the undistorted form.", "VASP then ran HSE06 on two of the defect's structures and on the perfect cell, with the atoms held. Those are the states that were stable in r²SCAN or might become so, and the hybrid hasn't tested any other charge. The valence-band top is the perfect cell's highest level, moved by r²SCAN's step from its k-point to the true top, and the gap of 6.2 eV is HSE06's by our DFT code.", "As the Fermi level rises through the gap, the defect's charge seems to go from +2 to +1, then 0. (+2/+1) isn't settled: at a charge of +1, the study in r²SCAN, with self-interaction taken out, traps its electron, and the hybrid binds it less than that study does, and by under 0.6 eV if at all, on a structure from that study. (+1/0) isn't settled: at a charge of +1, the study in r²SCAN, with self-interaction taken out, traps its electron, and the hybrid binds it less than that study does, and by under 0.6 eV if at all, on a structure from that study. It isn't known whether the defect can turn negative.", "Counting from the valence-band top, the study from r²SCAN's energies, in the same gap, has (+2/+1) at 4.74 eV; (+1/0) not settled. That study's energy at a charge of +1 isn't plain r²SCAN's, whose self-interaction tends to spread a carrier. The trapped electron's energy is taken from its orbital, as calculated in the same structure without that carrier.", "At a charge of +2, it has 6 O at 2.12 Å.", "With self-interaction taken out, the study in r²SCAN traps an electron 1.47 eV from the conduction-band bottom, at a charge of +1. Methods can differ by half an eV or more on such a carrier, even on one structure.", "These further numbers aren't settled. A state at a charge of +1 isn't counted, since a carrier is bound less than in r²SCAN with its self-interaction taken out. If it is counted, then by HSE06's own states, at +2 and +1, (+2/+1) lies 0.35 eV below the conduction-band bottom.", "HSE06 often makes so wide a gap too narrow, by a few tenths of an eV or, in the widest, by over 2 eV, so levels may lie further from one edge or both than is given, and one just inside the true gap may be missed."], "on_the_method": {"known_error": "This sort of defect wasn't checked systematically, but donors' levels deeper than 0.1 eV were 0.3 eV from measured ones on average, and anion vacancies' 0.5 eV."}}, "run_times": {"this_property": ["Our DFT code, r²SCAN single point (15 atoms, 4×4×4 k-mesh): 4 s on 4 vCPUs (AMD EPYC).", "Our DFT code, HSE06 single point with band energies (15 atoms, 3×3×3 k-mesh, bands at 1 k-point): 13 s on 16 vCPUs (AMD EPYC).", "Our DFT code, r²SCAN single point with band energies (15 atoms, 5×5×5 k-mesh, bands at 4 k-points): 6 s on 4 vCPUs (AMD EPYC).", "Our DFT code, r²SCAN DFPT Γ-point phonons, permittivity and Born charges with their ground state (15 atoms, 4×4×4 k-mesh, further k-points of its own for the field's response): 17 s on 16 vCPUs (AMD EPYC).", "pydefect, finite-size charge corrections, 11 runs: 2 to 3 s each on 4 vCPUs (AMD EPYC), summing to 24 s.", "Its runs, timed or not, include those on the perfect crystal, and the semilocal search for the defect's structures."]}}